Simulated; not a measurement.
{"formula": "CsPdNpTe3", "space_group": "P2_1/m", "property": "Bader charges", "method": {"name": "r²SCAN+rVV10, with Bader's analysis of the density", "program": "our DFT code", "known_error": "In our tests on over 100 crystals, our DFT code's and VASP's mean charges of an element differed by 0.01 e in the median, and by about 0.3 e at most, in perchlorates, where our DFT code's match a calculation with all the electrons."}, "notes": ["Sites are numbered by element in the order of the structure's list, and are given only where an element's atoms differ by 0.05 e or more.", "A Bader charge is not an oxidation state: in a salt it's usually smaller, and in an alloy it also counts how the atoms share the space.", "Our own script averages the atoms' charges, and gives any maximum of the density on a bond between two like atoms of a non-metal or metalloid to those atoms.", "Electrons between the atoms, as in an electride, count as an atom's unless the density has a maximum there.", "The values leave out spin–orbit coupling.", "The remaining notes are on the crystal's structure and ground state.", "A partly filled 5f shell has several states in r²SCAN, and a calculation can end in one that is up to 0.1 eV per atom above the lowest, with another gap and another ranking of the magnetic orders. In our tests, r²SCAN's volumes for metals with moments on uranium, plutonium or americium ran from 6% too small to 15% too large.", "The ground state's moments on neptunium are the spins alone, without the orbital moments that spin–orbit coupling brings. The real moments on neptunium, and their order, may be quite different, and in many such metals they vanish.", "DFT can miss strong correlation in the 5f bands of neptunium, so the real states at the Fermi level may be quite different.", "r²SCAN+rVV10 can give a metal moments that are too large, or that the real one lacks, and can choose the wrong order."], "caution": "The crystal's structure or ground state is in some doubt; see the notes after the results.", "structure": {"cell": {"a": 10.166, "b": 4.402, "c": 10.667, "beta": 114.11}, "sites": [["Cs", "2e", 0.2219, 0.25, 0.2554], ["Pd", "2e", 0.0883, 0.25, 0.5988], ["Np", "2e", 0.6884, 0.25, 0.1483], ["Te", "2e", 0.1112, 0.25, 0.8672], ["Te", "2e", 0.5212, 0.25, 0.8327], ["Te", "2e", 0.8053, 0.25, 0.4632]], "relaxed_in": "r²SCAN+rVV10", "starting_structure": "a calculated one from the Alexandria database"}, "values": {"mean_charges_e": {"Cs": 0.77, "Pd": -0.21, "Np": 1.63, "Te": -0.73}, "charges_of_unlike_sites_e": {"Te1": -0.88, "Te2": -1.02, "Te3": -0.3}, "mean_basin_volumes_Å3": {"Cs": 38.8, "Pd": 21.4, "Np": 22.5, "Te": 42.7}}, "ground_state": {"method": "r²SCAN+rVV10", "program": "our DFT code", "energy_above_hull_meV_per_atom": 80, "magnetic_order": "antiferromagnetic"}, "notes_on_the_results": {"notes": ["The basins leave out 3% of the cell, where the density is under 0.001 electrons per bohr³.", "The remaining notes are on the crystal's structure and ground state.", "Against the structure on which the magnetic orders were first compared, the lowest one's relaxation strains the crystal by up to 1.3% and shifts atoms by up to 0.06 Å."]}, "run_times": {"this_property": ["Our DFT code, r²SCAN+rVV10 single point with Bader charges, with its SCF unconverged (24 atoms, 120 k-points, spin-polarised): 16 min on 16 vCPUs (Intel Xeon).", "Our DFT code, r²SCAN+rVV10 single point with Bader charges (24 atoms, 120 k-points, spin-polarised): 18 min on 32 vCPUs (Intel Xeon).", "Together these used 14 vCPU-hours."]}}